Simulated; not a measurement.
{"formula": "TaSbO4", "space_group": "P-1", "property": "relaxed structure and formation energy", "method": {"name": "r²SCAN", "program": "dft", "known_error": "On oxides and halides in our tests, it missed measured formation enthalpies by 0.07 eV per atom and volumes by 1% on average. Its competing phases and elements may have used any of our builds. Put on one zero, their energies agreed within 0.13 meV per atom in nine of ten, but about one magnetic run in fifty ended in another state."}, "notes": ["The values with spin–orbit coupling rest on a further run, with no atom moved. All the others leave it out.", "The hull is built from a list of measured and predicted phases of these elements, in the same method. Most of those were relaxed by a learned potential and then loosely by DFT, which in a few left the potential's cell as it was.", "In our tests the cohesive energies of 22 transition metals missed by 0.4 eV per atom on average, and a compound carries its elements' errors in proportion.", "A label such as Ta1 counts that element's sites, in the structure's order.", "The formation energy is relative to bcc Ta, rhombohedral Sb and O₂ molecules.", "In a wide-gap oxide of Ti, V, Nb, Ta, Mo or W, the gap in r²SCAN is typically 0 to 15% below the measured edge of absorption, by our tests."], "structure": {"cell": {"a": 5.707, "b": 7.686, "c": 7.833, "alpha": 103.25, "beta": 90.13, "gamma": 95.99}, "sites": [["Ta", "2i", 0.2274, 0.3414, 0.1964], ["Ta", "2i", 0.2268, 0.328, 0.6893], ["Sb", "2i", 0.187, 0.8866, 0.1288], ["Sb", "2i", 0.2949, 0.8542, 0.6269], ["O", "2i", 0.0281, 0.9048, 0.818], ["O", "2i", 0.0696, 0.8396, 0.3566], ["O", "2i", 0.0444, 0.533, 0.7702], ["O", "2i", 0.1775, 0.2763, 0.945], ["O", "2i", 0.2365, 0.354, 0.4595], ["O", "2i", 0.3986, 0.1095, 0.6427], ["O", "2i", 0.4259, 0.1324, 0.193], ["O", "2i", 0.4745, 0.5239, 0.217]], "relaxed_in": "r²SCAN", "before_relaxation": {"source": "a guess, made by putting other elements into another crystal's structure, and relaxing or resizing it with learned potentials", "space_group": "P-1", "cell": {"a": 5.549, "b": 7.682, "c": 7.882, "alpha": 102.49, "beta": 90.61, "gamma": 94.38}, "sites": [["Ta", "2i", 0.2233, 0.3421, 0.19], ["Ta", "2i", 0.2366, 0.3262, 0.6877], ["Sb", "2i", 0.2198, 0.8902, 0.1451], ["Sb", "2i", 0.2862, 0.849, 0.6358], ["O", "2i", 0.0174, 0.9017, 0.8158], ["O", "2i", 0.0581, 0.8411, 0.36], ["O", "2i", 0.0674, 0.5426, 0.753], ["O", "2i", 0.1737, 0.2947, 0.9465], ["O", "2i", 0.2607, 0.336, 0.4549], ["O", "2i", 0.4246, 0.104, 0.668], ["O", "2i", 0.4445, 0.1399, 0.1714], ["O", "2i", 0.4529, 0.5385, 0.2213]]}}, "values": {"formation_energy_eV_per_atom": -2.377, "energy_above_hull_meV_per_atom": 46, "cohesive_energy_eV_per_atom": 6.02, "band_gap_eV": 3.03, "gap_is_direct": false, "least_direct_gap_eV": 3.04, "density_g_per_cm3": 7.32, "volume_Å3_per_atom": 13.86, "magnetic_order": "none", "formation_energy_with_spin_orbit_eV_per_atom": -2.367, "band_gap_with_spin_orbit_eV": 2.93, "least_direct_gap_with_spin_orbit_eV": 2.95, "dimensions_of_bonding": 3, "is_polar": false, "nearest_neighbours_Å": {"Ta–O": 1.86, "Sb–O": 1.97}, "neighbours": {"Ta1 and Ta2": "6 O at 1.86 to 2.25 Å [TaO₆ octahedron, uneven bonds, angles 73 to 104°]", "Sb1": "5 O (4 at 2.00 to 2.31 and 1 at 2.63 Å) [1 more O at 2.96 Å]", "Sb2": "5 O (3 at 1.97 to 2.14, 1 at 2.45 and 1 at 2.79 Å) [1 more O at 3.15 Å]", "O1": "3 Sb (1 at 2.09, 1 at 2.14 and 1 at 2.63 Å) and 1 Ta at 2.25 Å", "O2": "1 Ta at 2.00 Å and 2 Sb at 2.00 and 2.45 Å", "O3, O5 and O8": "2 Ta at 1.86 to 2.04 Å (157 to 171° apart)", "O4": "2 Ta at 1.93 and 2.14 Å and 1 Sb at 2.31 Å", "O6": "2 Sb at 1.97 and 2.79 Å and 1 Ta at 1.99 Å", "O7": "1 Ta at 2.06 Å and 2 Sb at 2.10 and 2.17 Å"}, "shortest_distances_of_other_pairs_Å": {"Ta–Sb": 3.26, "Sb–Sb": 3.66, "Ta–Ta": 3.78}, "lowest_mixture_of_other_formulas": [{"formula": "Ta2O5", "space_group": "C2/c", "share_of_atoms": 0.583, "formation_energy_eV_per_atom": -3.09, "structure_is_by_analogy": true}, {"formula": "Sb2O3", "space_group": "Fd-3m", "share_of_atoms": 0.417, "formation_energy_eV_per_atom": -1.406, "structure_is_from": "the Materials Project"}], "energy_above_that_mixture_meV_per_atom": 12}, "measured": ["Measured on SbTaO4 (phase not stated): band gap 3.7 eV (powder).", "Measured on TaSbO4 (Pna21): band gap 3.7 eV (powder, diffuse reflectance).", "Measured on SbTaO4 (stibiotantalite, Pna21): density 7.46 g/cm³.", "Measured on SbTaO4 (stibiotantalite, Pna21): density 7.53 g/cm³ (calculated from X-ray cell).", "Measured on SbTaO4 (stibiotantalite, Pna21): density 7.5 g/cm³.", "Measured on TaSbO4 (Pnna): volume 13.37 Å³/atom (diffraction)."], "notes_on_the_results": {"notes": ["DFT reaches this structure both by itself and after a learned potential has taken the relaxation's first steps. No distortion of lower symmetry was looked for, except any that an order of spins or orbitals brings, so the crystal may be unstable against one.", "Through its 6 O, Ta1 shares edges with 2 Sb, and corners with 4 Ta (Ta–O–Ta 152 to 171°) and 2 Sb. Through its 6 O, Ta2 shares an edge with 1 Sb, and corners with 4 Ta (Ta–O–Ta 152 to 171°) and 3 Sb. Through its 5 O, Sb1 shares edges with 3 Ta and 1 Sb, and corners with 4 Sb (Sb–O–Sb 111 to 129°). Through its 5 O, Sb2 shares an edge with 1 Sb, and corners with 5 Ta and 4 Sb (Sb–O–Sb 111 to 129°).", "The crystal lies 46 meV per atom above another structure of this formula, one from the Materials Project in space group Pnna. That structure has a formation energy of −2.422 eV per atom and 13.7 Å³ per atom, and is listed with 24 atoms in its primitive cell. On its own mesh of k-points, that structure's gap is 3.4 eV in r²SCAN.", "No moments survive from a start with parallel spins.", "The band gap is indirect, from a point near k = (−0.19, 0.01, 0.14) to a point near k = (0.06, 0, 0). At their nearest, the two edges' k-points lie 0.19 Å⁻¹ apart. The least direct gap lies at a point near k = (−0.07, 0.02, 0.03). Here k is in the reciprocal axes of the conventional cell."]}, "run_times": {"relaxation_and_ground_state": ["The learned potential PET-MAD, first guess at the structure, which DFT may not use (24 atoms): 16 s on 4 vCPUs (AMD EPYC).", "r²SCAN single point, 3 runs (24 atoms): from 11 s (36 k-points, spin-polarised) to 28 s (120 k-points) on 16 vCPUs (Intel Xeon), summing to 53 s.", "r²SCAN single point (24 atoms, 24 k-points): 20 s on 4 vCPUs (Intel Xeon).", "r²SCAN relaxation, 2 runs (24 atoms): 13 s (24 k-points, 9 steps) and 26 s (36 k-points, 8 steps) on 16 vCPUs.", "r²SCAN single point with band energies, 3 runs (24 atoms, 36 k-points): from 20 s (bands at 68 k-points) to 53 s (bands at 60 k-points) on 16 vCPUs (Intel Xeon), summing to 1.7 min.", "r²SCAN+SOC single point with band energies (24 atoms, 24 k-points, bands at 16 k-points): 30 s on 16 vCPUs (Intel Xeon).", "Together these used 62 vCPU-minutes."]}}